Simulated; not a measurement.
{"formula": "CuMnCr4S8", "space_group": "F-43m", "property": "lattice thermal conductivity", "of": {"temperature_K": 300}, "method": {"name": "the phonons' Boltzmann equation with three-phonon, four-phonon and isotope scattering but none by electrons or spins, and wave-like tunnelling between branches, on forces from r²SCAN", "program": "The DFT code, phono3py 4.13 and FourPhonon 1.3, with our own scripts for the force constants", "known_error": "In our test on six metals, against the lattice's part in published calculations that have the electrons' scattering, three came within 15% and three were about 2 to 4 times too high, and four carbides and nitrides that we checked for their high values were 4 to 9 times too high."}, "notes": ["The conductivity is a mean over directions, for the perfect lattice as it is at 0 K, whether or not that survives to this temperature.", "The force constants were fitted to the forces in 56 randomly displaced supercells, without the long-range forces of Born charges, which need a gap.", "The forces are those of the ferromagnetic state that was calculated, at 0 K. Heat that the spins carry is left out, and so is their scattering of phonons. That scattering would lower the lattice's part, above all where the spins are disordered.", "In r²SCAN the crystal has no gap, or one of under 0.1 eV. Heat that electrons carry, which is most of a good metal's, is left out, and so is their scattering of phonons. In our test, InAs, InSb and black phosphorus, whose calculated gaps are under 0.1 eV, came within 13% of their measured conductivities. Cu, TiC and θ-TaN came within 15% of the lattice's part in published calculations that have that scattering, but W was 4 times as high. Al was about 2 to 3.5 times as high as published even without it. TiN, HfN, TaC and NbC, which were checked for their high values, were 4 to 9 times as high as published lattice parts.", "The strongest bonds set the cubic forces' share, which says little of a loosely held atom.", "The carriers' medians are weighted by the heat that each mode carries, and that of the free path needn't be the product of the other two. These medians follow whichever modes still carry the heat, so more scattering can raise them.", "Branches are counted from the lowest at each wavevector.", "The phonons' mesh has 729 wavevectors, and a listed mode's share of the heat is that of all its equivalent wavevectors together. The modes nearest Γ also stand for the longer waves that the mesh misses, so their shares, and those of the lowest frequencies, depend on the mesh.", "Tunnelling between branches is in the conductivity, and is left out of the shares of the heat and of the medians.", "The crystal is taken as perfectly ordered, and any mixing of its elements on one kind of site, as in a solid solution, would usually lower the conductivity, and greatly if their masses differ widely.", "An element's sites are numbered in the order in which the structure lists them.", "The heat capacity and the diffusivity too are the vibrations' alone.", "The supercells' electrons are smeared by 0.2 eV, which weakens any anomaly that comes from the Fermi surface.", "Wavevectors q are in the reciprocal axes of the conventional cell.", "The remaining notes are on the crystal's structure and ground state.", "Without a U, r²SCAN can turn an insulating sulfide or selenide with moments into a metal, as r²SCAN did GaV₄S₈ in our tests, though most such metals had no gap in HSE06 either.", "r²SCAN can give a metal moments that are too large, or that the real one lacks, and can choose the wrong order."], "caution": "Some of these results are doubtful; see the notes after them.", "values": {"conductivity_W_per_m_K": 14, "isotopically_pure_conductivity_W_per_m_K": 14, "conductivity_in_100_nm_grains_W_per_m_K": 6.1, "frequency_below_which_heat_is_carried_in_100_nm_grains_cm-1": {"50%": 75, "90%": 167}, "percent_of_heat_by_the_lowest_three_branches_in_100_nm_grains": 74, "lattice_thermal_diffusivity_mm2_per_s": 6.6, "isochoric_heat_capacity_MJ_per_m3_K": 2.07, "heat_carriers": {"median_free_path_nm": 120, "median_speed_km_per_s": 2.9, "median_lifetime_ps": 34, "percent_of_heat_capacity_that_carries_half_the_heat": 0.74}, "frequency_below_which_heat_is_carried_cm-1": {"50%": 51, "90%": 118}, "percent_of_heat_by_frequency_cm-1": {"0 to 20": 10, "20 to 40": 29, "40 to 60": 17, "60 to 80": 21, "80 to 100": 9, "100 to 120": 4, "120 to 140": 2, "140 to 160": 3, "160 to 180": 1, "over 180": 4}, "percent_of_heat_by_branch": {"1": 30, "2": 37, "3": 22, "4": 2, "5": 0, "6": 0, "7 to 42": 10}, "modes_that_carry_the_most_heat": [{"branch": 3, "at": "q = (1/9, 1/9, 1/9)", "equivalent_wavevectors": 8, "frequency_cm-1": 39, "speed_km_per_s": 6.0, "lifetime_ps": 75, "percent_of_heat": 6.7}, {"branch": 2, "at": "q = (1/9, 1/9, 1/9)", "equivalent_wavevectors": 8, "frequency_cm-1": 19, "speed_km_per_s": 2.9, "lifetime_ps": 230, "percent_of_heat": 4.9}, {"branch": 1, "at": "q = (1/9, 1/9, 1/9)", "equivalent_wavevectors": 8, "frequency_cm-1": 19, "speed_km_per_s": 2.9, "lifetime_ps": 230, "percent_of_heat": 4.9}, {"branch": 2, "at": "q = (2/9, 0, 0)", "equivalent_wavevectors": 6, "frequency_cm-1": 24, "speed_km_per_s": 3.1, "lifetime_ps": 260, "percent_of_heat": 4.5}, {"branch": 1, "at": "q = (2/9, 0, 0)", "equivalent_wavevectors": 6, "frequency_cm-1": 24, "speed_km_per_s": 3.1, "lifetime_ps": 260, "percent_of_heat": 4.5}, {"branch": 2, "at": "q = (1/3, 1/9, 1/9)", "equivalent_wavevectors": 24, "frequency_cm-1": 38, "speed_km_per_s": 2.9, "lifetime_ps": 84, "percent_of_heat": 3.6}, {"branch": 2, "at": "q = (2/9, 2/9, 0)", "equivalent_wavevectors": 12, "frequency_cm-1": 33, "speed_km_per_s": 3.1, "lifetime_ps": 120, "percent_of_heat": 3.4}, {"branch": 3, "at": "q = (1/3, 1/9, 1/9)", "equivalent_wavevectors": 24, "frequency_cm-1": 72, "speed_km_per_s": 5.4, "lifetime_ps": 21, "percent_of_heat": 3.2}], "heat_capacity_weighted_anharmonic_linewidth_percent_of_frequency": 0.78, "cubic_forces_at_classical_thermal_displacements_percent_of_harmonic": 17, "four_phonon_percent_of_heat_carrying_phonons_scattering": 5, "tunnelling_percent_of_conductivity": 2}, "structure": {"cell": {"a": 9.978}, "sites": [["Cu", "4a", 0, 0, 0], ["Mn", "4c", 0.25, 0.25, 0.25], ["Cr", "16e", 0.6271, 0.6271, 0.6271], ["S", "16e", 0.3854, 0.3854, 0.3854], ["S", "16e", 0.8673, 0.8673, 0.8673]], "relaxed_in": "r²SCAN", "starting_structure": "a calculated one, made by putting other elements into a structure from the Materials Project or the Crystallography Open Database and relaxing it with the learned potential PET-OMat"}, "ground_state": {"method": "r²SCAN", "program": "dft", "energy_above_hull_meV_per_atom": 5, "magnetic_order": "ferromagnetic"}, "notes_on_the_results": {"notes": ["Its phonons live so long that scattering by electrons, which is left out, may well dominate. So the conductivity may be several times too high, and fall too fast with temperature.", "The conductivity would be 6% higher without four-phonon scattering, and 1% lower in the relaxation-time approximation.", "Our own correction for the longest sound waves, which phono3py's mesh samples poorly, gives 14% of the conductivity.", "The grains' walls are taken to scatter every phonon. The conductivity in grains includes 0.20 W/(m K) of tunnelling, which was calculated again with the walls' scattering added to the modes' widths.", "By the fitted force constants, the lowest optical mode at Γ is 124 cm⁻¹, with 69% of its kinetic energy on Cu, 16% on S and 15% on Cr; and the lowest mode of the waves that double the cell, at L, is 70 cm⁻¹, moving the atoms mostly across the wavevector, with 44% of its kinetic energy on S (23% on S1 and 21% on S2) and 39% on Cr. A mode can be low because its atoms are heavy, so these shares needn't show which atom is held most loosely.", "A separate calculation of its harmonic spectrum, by frozen waves, found no imaginary mode at its own wavevectors.", "The remaining notes are on the crystal's structure and ground state.", "The Mn ions lie on a symmetry axis and, by a rough count from the net moment, may have their d level partly filled, and no run started from a Jahn–Teller distortion that alternates from ion to ion. So r²SCAN could have missed a gap that needs such a distortion, or an order of the orbitals or charges.", "The ground state's Fermi level lies about 0.3 eV below a gap of about 0.9 eV, with 1 hole between them for every 14 atoms."]}, "run_times": {"this_property": ["Drawing of randomly displaced supercells: 1 s on 4 vCPUs (AMD EPYC).", "r²SCAN single point, 60 runs (spin-polarised): from 30 s (42 atoms, 24 k-points) to 4.0 min (70 atoms, 50 k-points) on 16 vCPUs (AMD EPYC), summing to 70 min.", "phono3py and FourPhonon, phonon Boltzmann transport with three-phonon scattering and randomly sampled four-phonon processes, after a fit of force constants to given forces (14 atoms, 729 three-phonon q-points): 79 s on 16 vCPUs (Intel Xeon).", "Together these used 19 vCPU-hours."]}}